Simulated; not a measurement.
{"material": "amorphous SiO₂/largely crystalline HfO₂ with an oxide layer of 50% Lu and 50% Sc", "family": "dipole layers between amorphous silica and largely crystalline hafnia", "design": {"dopant": "Sc", "codopant": "Lu", "share": 50}, "added_cations_1e14_per_cm2": {"Lu": 3.63, "Sc": 3.63}, "method": "Learned potentials made this structure. NEP89 quenched the two films, and PET-MAD relaxed them, and then, with every mass set to 25 u, melted the middle of the stack at 5000 K, held it at 3200 K for 4.5 ps, cooled it to 1400 K in 9 ps and then to 100 K, and relaxed it. r²SCAN at 500 eV (PAW, Γ point, dipole correction) then relaxed it for up to 12 steps, towards 0.12 eV/Å. Atoms tagged 0 stayed where the potentials put them, and those tagged 2 moved as one body. The undoped stacks' and crystalline oxides' values were calculated beforehand in the DFT code, with the same PAW files. A threshold shift is the vacuum step of a blank, which is the same stack with a layer of HfO₂, less this stack's.", "check_against_measurements": "This method missed its check: for six elements, differences between mean shifts were 0.32 V off, where 0.25 was allowed and predicting no change gives 0.44. That supports a large change's direction, and not its size. The other quantities are unchecked. No measured shift was compared for Lu. Measured with Sc alone, in other stacks: −0.05 V for a whole film of its oxide, with fixed charge taken out (Adachi et al., ECS Transactions 11(4), 157, 2007).", "limits": "There is no silicon channel, gate metal or fixed charge, and the layer was put at the interface by hand. The potentials have no explicit long-range electrostatics. PET-MAD's energies favour large dipoles more than r²SCAN's do, so it probably exaggerates differences between layers. The slab's free faces can set its gap. The melt's height is fixed by an assumed volume for each oxide, which the added thickness mostly repeats.", "note": "This is one small glass. Its step scatters from glass to glass by 0.6 to 1.2 V, depending on the layer, so only the mean of many is a prediction. A state's shares are as the DFT code divides it among the atoms, and another division would give other shares.", "zero_of_the_shifts": "The blank only adds HfO₂ to HfO₂, which should shift nothing, yet its vacuum step lies 0.26 ± 0.05 V from that of the stack with no layer, for an unknown cause. So the zero of these shifts is unsure by about that much, and those from the blank were mostly more negative than the measured ones. This layer's mean shift is negative from the blank and positive from the stack with no layer, so the calculation doesn't show which way it moves a threshold.", "threshold_shift_of_all_cells_V": {"mean": -0.151, "standard_error": 0.079, "cells": 128, "mean_from_the_stack_with_no_layer": 0.113}, "r2SCAN": {"vacuum_step_hafnia_less_silica_eV": -0.545, "slab_gap_eV": 4.2, "highest_filled_state_shares": {"Si": 0.0, "O": 0.96, "Hf": 0.04, "Sc": 0.0, "Lu": 0.0}, "lowest_empty_state_shares": {"Si": 0.0, "O": 0.42, "Hf": 0.58, "Sc": 0.0, "Lu": 0.0}, "threshold_shift_V": -1.287, "largest_force_left_eV_per_angstrom": 0.108, "dopants": {"Lu": {"effective_coordination_number": 5.27, "oxygen_bond_angstrom": 2.207, "share_of_its_oxygens_on_Si": 0.5, "share_of_its_oxygens_on_Hf": 0.55}, "Sc": {"effective_coordination_number": 5.02, "oxygen_bond_angstrom": 2.082, "share_of_its_oxygens_on_Si": 0.8, "share_of_its_oxygens_on_Hf": 0.25}}, "Si_O_Si_bridges": 38, "oxygens_on_one_Si": 20, "O_O_bonds": 0}, "structure_from_the_learned_potentials": {"cell_angstrom": [10.5, 10.5, 29.0], "elements": "Si O O O O Si O Si O O O O O O O O Si O O O O Si Si O Si Si Si Si O O O O O O O O O Si O O O Si Si O O O Si O Si Si Si Si O O Si O O O O O O O Si Si O O Si Si O Si O O Hf O O O Hf O O Hf O Hf Hf Hf O O O Hf Hf Hf O O O O O O O O O O O Hf O Hf Hf O O O Hf Hf O Hf O Hf O O O O O Hf Hf O O O O O Hf O O O O Hf Hf O Hf O O O O O O O Hf Hf Sc O O O Lu O O O O O Lu O Lu Sc Sc Lu O O O Sc", "tags": "11111001100110100000000001110111011111111100100110011011011010110000000121211111112121121212121212212222112111111121222221222111221221112222122211111111111111111111", "positions_angstrom": [[9.408, 7.999, 11.745], [4.656, 4.34, 11.389], [2.258, 7.786, 17.631], [0.271, 8.559, 12.322], [4.141, 0.163, 10.503], [8.188, 0.898, 6.973], [1.486, 5.811, 5.325], [2.827, 0.706, 11.287], [8.245, 8.255, 12.884], [5.612, 6.841, 7.321], [10.018, 4.666, 8.584], [7.064, 3.767, 11.177], [0.351, 0.32, 14.8], [2.063, 1.444, 7.944], [8.754, 9.104, 10.571], [3.98, 1.221, 5.996], [5.26, 0.381, 6.567], [0.76, 6.857, 7.64], [5.217, 0.581, 8.167], [10.128, 4.132, 6.077], [8.543, 2.496, 7.3], [6.962, 6.324, 8.12], [1.515, 7.2, 6.234], [6.756, 0.891, 6.161], [4.861, 9.972, 9.275], [0.061, 5.319, 11.174], [9.894, 2.199, 10.99], [3.278, 3.568, 16.341], [9.312, 0.175, 5.999], [2.977, 2.323, 11.594], [6.427, 6.267, 11.974], [0.549, 5.363, 12.672], [3.102, 7.544, 6.447], [8.624, 0.386, 13.638], [4.631, 2.585, 13.67], [1.68, 0.192, 10.247], [6.321, 9.478, 9.943], [3.373, 8.674, 16.817], [9.465, 6.546, 11.01], [10.315, 1.616, 9.522], [6.358, 5.556, 9.437], [3.861, 3.421, 12.479], [1.259, 4.335, 6.038], [4.125, 8.691, 8.582], [1.254, 5.609, 10.044], [7.865, 5.227, 7.254], [2.407, 1.551, 6.314], [10.028, 2.693, 14.668], [7.17, 2.482, 12.123], [0.943, 5.465, 8.461], [9.067, 4.085, 7.333], [7.775, 9.144, 9.251], [2.107, 2.95, 15.423], [0.387, 9.993, 7.864], [9.975, 1.312, 13.812], [0.163, 1.602, 12.328], [1.448, 0.438, 5.618], [8.375, 1.66, 11.292], [2.96, 4.519, 13.342], [7.754, 7.709, 8.552], [9.962, 3.795, 11.0], [8.077, 10.421, 8.319], [6.102, 5.066, 10.998], [3.387, 5.705, 14.454], [0.643, 8.482, 5.681], [5.111, 9.277, 6.242], [0.287, 9.986, 6.24], [4.492, 8.036, 7.125], [2.027, 2.975, 5.58], [0.948, 0.635, 8.865], [1.867, 4.512, 7.541], [1.958, 6.093, 15.119], [8.533, 9.715, 22.137], [2.46, 4.222, 17.548], [4.652, 9.708, 23.623], [8.409, 2.818, 19.984], [4.376, 1.326, 18.451], [7.806, 2.34, 16.668], [10.192, 0.94, 18.468], [8.54, 4.452, 16.559], [9.007, 6.431, 17.359], [8.516, 7.842, 18.961], [0.698, 0.954, 23.234], [6.158, 9.27, 16.886], [7.418, 0.966, 21.854], [4.515, 2.56, 16.789], [4.654, 7.702, 16.574], [5.949, 0.961, 23.248], [0.431, 6.769, 16.704], [3.29, 6.199, 22.143], [10.003, 3.559, 17.635], [1.843, 9.701, 23.661], [8.633, 6.154, 20.075], [4.652, 6.203, 23.625], [6.678, 7.74, 18.162], [1.844, 6.199, 23.662], [6.706, 4.626, 15.722], [7.097, 6.215, 23.675], [1.847, 2.7, 23.661], [2.989, 6.371, 20.098], [4.702, 4.459, 21.66], [0.7, 7.952, 23.238], [4.698, 0.956, 21.662], [0.699, 4.452, 23.237], [6.338, 2.557, 15.349], [6.127, 1.23, 12.104], [4.655, 2.711, 23.617], [5.825, 2.328, 19.477], [9.767, 4.388, 19.464], [1.597, 7.832, 19.615], [7.39, 4.696, 18.3], [8.128, 0.873, 18.655], [4.764, 4.888, 18.86], [2.543, 4.492, 19.458], [9.945, 0.966, 21.65], [6.215, 0.38, 18.168], [9.949, 7.96, 21.655], [4.702, 7.951, 21.665], [9.902, 9.715, 23.608], [5.949, 4.461, 23.25], [8.535, 6.215, 22.143], [8.233, 9.834, 17.095], [7.42, 7.963, 21.857], [7.098, 2.712, 23.67], [7.095, 9.712, 23.667], [10.452, 8.145, 18.511], [6.302, 4.091, 19.849], [0.821, 5.723, 19.064], [2.171, 0.951, 21.846], [9.903, 6.209, 23.616], [0.868, 3.178, 19.881], [8.533, 2.716, 22.139], [3.288, 9.702, 22.144], [2.149, 9.736, 19.992], [1.293, 1.166, 19.691], [2.924, 9.312, 15.43], [9.947, 4.463, 21.654], [2.176, 7.95, 21.853], [7.42, 4.468, 21.859], [2.172, 4.451, 21.848], [3.243, 2.48, 19.967], [9.906, 2.711, 23.61], [5.951, 7.959, 23.252], [3.288, 2.703, 22.139], [0.84, 4.368, 14.284], [4.32, 6.824, 13.876], [7.408, 2.854, 13.668], [4.123, 9.84, 17.702], [0.564, 1.871, 16.621], [0.095, 8.172, 15.424], [5.824, 0.531, 15.295], [2.25, 1.311, 17.936], [10.084, 5.271, 15.513], [4.12, 4.824, 15.67], [8.796, 9.208, 15.078], [5.773, 9.336, 12.889], [1.502, 9.164, 13.933], [4.787, 0.416, 13.579], [7.394, 10.112, 12.065], [5.69, 5.918, 17.226], [8.349, 9.746, 19.878], [2.846, 10.491, 12.747], [6.959, 8.2, 15.297], [6.177, 7.493, 13.49]]}, "structure_after_r2SCAN": {"cell_angstrom": [10.5, 10.5, 29.0], "elements": "Si O O O O Si O Si O O O O O O O O Si O O O O Si Si O Si Si Si Si O O O O O O O O O Si O O O Si Si O O O Si O Si Si Si Si O O Si O O O O O O O Si Si O O Si Si O Si O O Hf O O O Hf O O Hf O Hf Hf Hf O O O Hf Hf Hf O O O O O O O O O O O Hf O Hf Hf O O O Hf Hf O Hf O Hf O O O O O Hf Hf O O O O O Hf O O O O Hf Hf O Hf O O O O O O O Hf Hf Sc O O O Lu O O O O O Lu O Lu Sc Sc Lu O O O Sc", "tags": "11111001100110100000000001110111011111111100100110011011011010110000000121211111112121121212121212212222112111111121222221222111221221112222122211111111111111111111", "positions_angstrom": [[9.447, 7.985, 11.634], [4.734, 4.25, 11.33], [2.362, 7.96, 17.272], [0.335, 8.548, 12.138], [4.136, 0.169, 10.477], [8.188, 0.898, 6.973], [1.486, 5.811, 5.325], [2.816, 0.713, 11.23], [8.314, 8.204, 12.8], [5.612, 6.841, 7.321], [10.018, 4.666, 8.584], [7.09, 3.629, 10.938], [0.469, 0.31, 14.649], [2.063, 1.444, 7.944], [8.774, 9.11, 10.519], [3.98, 1.221, 5.996], [5.26, 0.381, 6.567], [0.76, 6.857, 7.64], [5.217, 0.581, 8.167], [10.128, 4.132, 6.077], [8.543, 2.496, 7.3], [6.962, 6.324, 8.12], [1.515, 7.2, 6.234], [6.756, 0.891, 6.161], [4.861, 9.972, 9.275], [0.068, 5.328, 11.122], [9.902, 2.2, 10.927], [3.426, 3.527, 16.057], [9.312, 0.175, 5.999], [2.958, 2.324, 11.495], [6.591, 6.079, 11.971], [0.593, 5.47, 12.593], [3.102, 7.544, 6.447], [8.684, 0.338, 13.573], [4.642, 2.486, 13.591], [1.666, 0.157, 10.222], [6.316, 9.461, 9.927], [3.525, 8.767, 16.48], [9.469, 6.538, 10.888], [10.345, 1.668, 9.454], [6.339, 5.561, 9.41], [3.906, 3.34, 12.395], [1.259, 4.335, 6.038], [4.125, 8.691, 8.582], [1.287, 5.593, 10.024], [7.865, 5.227, 7.254], [2.407, 1.551, 6.314], [10.063, 2.677, 14.532], [7.177, 2.394, 11.956], [0.943, 5.465, 8.461], [9.067, 4.085, 7.333], [7.769, 9.144, 9.236], [2.227, 2.896, 15.181], [0.387, 9.993, 7.864], [10.029, 1.27, 13.704], [0.199, 1.578, 12.224], [1.448, 0.438, 5.618], [8.413, 1.577, 11.184], [2.996, 4.494, 13.163], [7.754, 7.709, 8.552], [9.969, 3.797, 11.006], [8.077, 10.421, 8.319], [6.17, 4.967, 10.934], [3.47, 5.692, 14.239], [0.643, 8.482, 5.681], [5.111, 9.277, 6.242], [0.287, 9.986, 6.24], [4.492, 8.036, 7.125], [2.027, 2.975, 5.58], [0.948, 0.635, 8.865], [1.867, 4.512, 7.541], [2.081, 6.098, 14.95], [8.795, 9.853, 21.784], [2.614, 4.234, 17.233], [4.914, 9.846, 23.27], [8.625, 2.949, 19.678], [4.535, 1.349, 18.26], [7.882, 2.255, 16.558], [10.254, 1.032, 18.242], [8.701, 4.5, 16.276], [9.143, 6.479, 17.045], [8.652, 8.054, 18.647], [0.96, 1.092, 22.881], [6.267, 9.26, 16.74], [7.68, 1.104, 21.501], [4.647, 2.522, 16.546], [4.759, 7.734, 16.33], [6.212, 1.099, 22.894], [0.599, 6.735, 16.504], [3.552, 6.337, 21.79], [10.146, 3.609, 17.345], [2.105, 9.839, 23.308], [8.898, 6.302, 19.738], [4.914, 6.341, 23.272], [6.763, 7.726, 18.008], [2.107, 6.337, 23.309], [6.848, 4.558, 15.479], [7.36, 6.353, 23.322], [2.11, 2.838, 23.308], [3.167, 6.495, 19.74], [4.964, 4.597, 21.307], [0.962, 8.09, 22.885], [4.96, 1.094, 21.309], [0.962, 4.59, 22.884], [6.448, 2.499, 15.167], [6.138, 1.15, 12.013], [4.917, 2.849, 23.264], [6.208, 2.394, 18.982], [9.989, 4.543, 19.132], [1.774, 7.976, 19.294], [7.588, 4.802, 18.025], [8.11, 1.122, 18.459], [4.95, 4.933, 18.52], [2.786, 4.592, 19.11], [10.207, 1.104, 21.297], [6.303, 0.227, 18.177], [10.212, 8.098, 21.302], [4.965, 8.089, 21.312], [10.165, 9.853, 23.255], [6.211, 4.599, 22.896], [8.798, 6.353, 21.79], [8.319, 9.708, 16.942], [7.682, 8.101, 21.504], [7.36, 2.85, 23.316], [7.357, 9.85, 23.314], [10.614, 8.213, 18.24], [6.497, 4.187, 19.521], [1.038, 5.813, 18.609], [2.434, 1.089, 21.493], [10.166, 6.347, 23.263], [1.107, 3.286, 19.564], [8.796, 2.854, 21.786], [3.55, 9.84, 21.791], [2.34, 9.866, 19.679], [1.324, 1.242, 19.434], [3.261, 9.422, 15.026], [10.209, 4.601, 21.301], [2.438, 8.088, 21.5], [7.682, 4.606, 21.506], [2.434, 4.589, 21.495], [3.589, 2.678, 19.65], [10.168, 2.849, 23.257], [6.213, 8.097, 22.899], [3.55, 2.841, 21.786], [0.935, 4.312, 14.085], [4.363, 6.821, 13.63], [7.462, 2.829, 13.472], [4.226, 9.932, 17.375], [0.679, 1.857, 16.42], [0.248, 8.185, 15.24], [5.983, 0.456, 15.195], [2.374, 1.38, 17.737], [10.224, 5.295, 15.247], [4.268, 4.788, 15.387], [8.883, 9.081, 14.946], [5.811, 9.258, 12.854], [1.563, 9.076, 13.769], [4.721, 0.222, 13.635], [7.406, 10.081, 12.035], [5.897, 5.991, 16.907], [8.547, 9.877, 19.624], [2.832, 10.489, 12.66], [7.07, 8.002, 15.199], [6.275, 7.397, 13.402]]}, "run_times": ["melt and quench of 2 cells with the learned potential PET-MAD, 64 runs (164 atoms): 2,068 to 5,318 s each on 4 vCPUs (AMD EPYC, Intel Xeon).", "r²SCAN relaxation, 128 runs (164 atoms): 130 to 958 s each on 16 vCPUs (AMD EPYC, Intel Xeon).", "HSE06 single point, 4 runs (164 atoms): 495 to 709 s each on 16 vCPUs (AMD EPYC)."]}